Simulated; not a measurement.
{"material": "amorphous SiO₂/largely crystalline HfO₂ with an oxide layer of 75% Y and 25% Ga", "family": "dipole layers between amorphous silica and largely crystalline hafnia", "design": {"dopant": "Ga", "codopant": "Y", "share": 75}, "added_cations_1e14_per_cm2": {"Ga": 1.81, "Y": 5.44}, "method": "Learned potentials made this structure. NEP89 quenched the two films, and PET-MAD relaxed them, and then, with every mass set to 25 u, melted the middle of the stack at 5000 K, held it at 3200 K for 4.5 ps, cooled it to 1400 K in 9 ps and then to 100 K, and relaxed it. r²SCAN at 500 eV (PAW, Γ point, dipole correction) then relaxed it for up to 12 steps, towards 0.12 eV/Å. Atoms tagged 0 stayed where the potentials put them, and those tagged 2 moved as one body. The undoped stacks' and crystalline oxides' values were calculated beforehand in the DFT code, with the same PAW files. A threshold shift is the vacuum step of a blank, which is the same stack with a layer of HfO₂, less this stack's.", "check_against_measurements": "This method missed its check: for six elements, differences between mean shifts were 0.32 V off, where 0.25 was allowed and predicting no change gives 0.44. That supports a large change's direction, and not its size. The other quantities are unchecked. No measured shift was compared for Ga. Measured with Y alone, in other stacks: −0.14 V for 0.1 nm of its oxide, and −0.22 V for 0.7 nm (Zheng et al., IEEE Transactions on Electron Devices, 2022).", "limits": "There is no silicon channel, gate metal or fixed charge, and the layer was put at the interface by hand. The potentials have no explicit long-range electrostatics. PET-MAD's energies favour large dipoles more than r²SCAN's do, so it probably exaggerates differences between layers. The slab's free faces can set its gap. The melt's height is fixed by an assumed volume for each oxide, which the added thickness mostly repeats.", "note": "This is one small glass. Its step scatters from glass to glass by 0.6 to 1.2 V, depending on the layer, so only the mean of many is a prediction. A state's shares are as the DFT code divides it among the atoms, and another division would give other shares.", "zero_of_the_shifts": "The blank only adds HfO₂ to HfO₂, which should shift nothing, yet its vacuum step lies 0.26 ± 0.05 V from that of the stack with no layer, for an unknown cause. So the zero of these shifts is unsure by about that much, and those from the blank were mostly more negative than the measured ones. This layer's mean shift is negative from the blank and positive from the stack with no layer, so the calculation doesn't show which way it moves a threshold.", "threshold_shift_of_all_cells_V": {"mean": -0.229, "standard_error": 0.067, "cells": 128, "mean_from_the_stack_with_no_layer": 0.036}, "r2SCAN": {"vacuum_step_hafnia_less_silica_eV": -1.513, "slab_gap_eV": 2.909, "highest_filled_state_shares": {"Si": 0.06, "O": 0.94, "Hf": 0.0, "Y": 0.0, "Ga": 0.0}, "lowest_empty_state_shares": {"Si": 0.0, "O": 0.4, "Hf": 0.6, "Y": 0.0, "Ga": 0.0}, "threshold_shift_V": -0.579, "largest_force_left_eV_per_angstrom": 0.095, "dopants": {"Ga": {"effective_coordination_number": 4.33, "oxygen_bond_angstrom": 1.886, "share_of_its_oxygens_on_Si": 0.12, "share_of_its_oxygens_on_Hf": 0.62}, "Y": {"effective_coordination_number": 5.22, "oxygen_bond_angstrom": 2.249, "share_of_its_oxygens_on_Si": 0.43, "share_of_its_oxygens_on_Hf": 0.57}}, "Si_O_Si_bridges": 42, "oxygens_on_one_Si": 12, "O_O_bonds": 0}, "structure_from_the_learned_potentials": {"cell_angstrom": [10.5, 10.5, 29.0], "elements": "Si O Si Si Si O O O O Si O O Si O O O O O Si O O Si O O Si Si O Si O Si O O O O Si O O Si O Si O O O Si Si O Si Si Si O Si O O O Si O O O O O O O O Si O O O O O Si O O O Hf Hf Hf Hf Hf Hf O Hf O Hf O O O O O Hf Hf O O O O Hf O O O Hf O O O O O Hf O O O O Hf Hf Hf Hf O O O O O O O O Hf O Hf O O O Hf O O O O Hf O O O O Hf O Hf O O Hf O Y Y Y O Y O O O Y Y O O O O O O O Ga Ga O", "tags": "11110110001110111110001100100110001001000111100100111100011001000011011112122121111121212221122221111212121121221211221111211221112211222222122211111111111111111111", "positions_angstrom": [[0.031, 8.178, 11.177], [10.473, 9.839, 11.451], [7.138, 9.761, 13.037], [2.068, 6.978, 9.357], [8.864, 7.868, 6.329], [0.87, 3.194, 9.348], [1.107, 5.671, 9.267], [5.533, 2.681, 6.666], [7.373, 4.471, 6.026], [2.384, 2.802, 8.882], [3.181, 9.867, 12.946], [9.377, 4.42, 10.198], [3.408, 6.785, 13.056], [10.433, 10.126, 8.557], [4.21, 9.986, 10.397], [8.985, 1.152, 9.867], [9.473, 7.686, 10.089], [3.056, 1.635, 9.736], [7.922, 7.652, 9.433], [9.747, 3.645, 5.377], [7.304, 3.575, 8.47], [9.928, 2.061, 5.758], [7.742, 8.284, 13.108], [10.216, 7.505, 12.633], [4.35, 5.27, 8.786], [6.373, 3.944, 7.177], [1.56, 7.734, 10.74], [0.784, 9.171, 7.545], [3.167, 4.187, 8.667], [2.062, 4.271, 13.726], [8.188, 5.787, 12.925], [6.188, 0.344, 5.648], [8.029, 0.079, 7.493], [1.421, 7.861, 8.23], [0.004, 4.535, 9.014], [2.064, 2.247, 7.418], [4.922, 0.519, 8.0], [5.588, 3.386, 11.029], [10.311, 8.581, 6.408], [8.949, 4.845, 6.159], [3.718, 6.763, 8.866], [9.227, 7.118, 15.029], [7.985, 0.235, 12.078], [7.793, 4.518, 9.739], [4.5, 0.84, 9.567], [1.906, 10.106, 6.862], [2.13, 1.106, 6.285], [9.365, 0.6, 11.356], [5.07, 1.144, 6.5], [5.334, 5.141, 7.518], [4.261, 9.276, 11.857], [3.962, 7.667, 11.782], [5.481, 1.935, 10.281], [7.43, 6.057, 9.585], [7.746, 10.481, 5.887], [3.649, 1.097, 5.702], [9.071, 6.394, 5.654], [5.094, 4.673, 10.12], [4.652, 6.669, 14.063], [9.815, 1.931, 7.386], [0.899, 1.515, 5.287], [5.628, 9.665, 12.576], [9.45, 4.824, 7.716], [9.256, 0.728, 8.325], [8.181, 7.773, 7.814], [7.981, 8.925, 5.447], [2.798, 5.312, 12.676], [7.231, 3.747, 11.095], [8.751, 1.072, 5.17], [8.825, 7.173, 13.455], [6.978, 8.69, 10.09], [0.454, 4.662, 13.77], [1.784, 0.754, 20.096], [7.036, 9.173, 23.401], [5.237, 7.868, 18.081], [8.786, 6.589, 22.302], [5.284, 1.338, 22.299], [3.677, 10.33, 19.752], [5.284, 6.587, 22.303], [5.441, 9.086, 19.699], [6.994, 5.096, 19.599], [8.712, 9.083, 19.869], [6.934, 0.328, 16.388], [10.435, 3.571, 17.995], [1.783, 10.468, 23.77], [7.139, 9.18, 17.671], [0.039, 5.181, 21.823], [1.838, 6.358, 20.063], [0.035, 9.176, 23.402], [1.784, 6.588, 22.306], [0.031, 10.43, 21.818], [3.644, 3.656, 17.838], [1.923, 7.883, 16.349], [3.533, 10.425, 21.816], [0.035, 3.924, 23.404], [7.036, 2.45, 22.012], [1.782, 2.774, 23.827], [5.294, 3.83, 19.836], [1.78, 7.45, 18.299], [2.472, 4.778, 15.291], [8.826, 6.321, 20.031], [8.786, 8.025, 23.829], [2.274, 2.742, 13.42], [5.284, 10.466, 23.772], [7.092, 10.197, 19.759], [0.036, 7.706, 22.012], [2.225, 7.541, 13.902], [7.035, 3.682, 17.895], [8.783, 10.467, 23.776], [3.084, 9.017, 15.13], [8.786, 1.338, 22.301], [3.535, 9.174, 23.4], [0.005, 4.904, 19.566], [1.784, 8.028, 23.83], [3.265, 8.66, 18.791], [4.687, 8.886, 16.407], [7.037, 10.424, 21.816], [3.534, 7.7, 22.014], [5.195, 6.342, 20.138], [8.714, 3.857, 19.832], [5.557, 4.6, 15.697], [5.261, 2.345, 18.426], [0.034, 2.458, 22.009], [8.813, 2.385, 18.374], [0.373, 8.761, 18.616], [7.036, 7.7, 22.013], [8.782, 5.216, 23.773], [3.593, 4.988, 19.672], [8.788, 1.145, 20.177], [0.154, 6.193, 17.829], [5.285, 2.774, 23.826], [3.531, 5.173, 21.82], [10.384, 10.318, 19.738], [5.273, 1.118, 20.205], [7.032, 5.174, 21.818], [3.534, 2.451, 22.012], [5.283, 5.215, 23.776], [3.533, 3.922, 23.403], [8.786, 2.775, 23.829], [1.782, 1.34, 22.298], [10.373, 1.011, 18.169], [5.285, 8.025, 23.826], [7.035, 3.922, 23.401], [1.784, 5.217, 23.783], [8.813, 7.631, 18.228], [9.138, 3.771, 12.8], [6.11, 5.098, 13.623], [6.84, 6.539, 18.134], [0.724, 6.408, 15.272], [7.166, 10.345, 14.538], [5.603, 1.838, 16.369], [10.096, 1.74, 12.262], [1.743, 2.276, 18.253], [1.555, 0.798, 13.203], [8.294, 1.819, 16.399], [7.669, 3.596, 14.346], [3.724, 6.222, 17.821], [3.662, 1.066, 18.21], [1.83, 3.83, 19.797], [6.984, 1.143, 18.409], [1.921, 0.044, 15.169], [3.941, 4.872, 16.433], [6.9, 3.239, 15.974], [5.107, 3.55, 12.517]]}, "structure_after_r2SCAN": {"cell_angstrom": [10.5, 10.5, 29.0], "elements": "Si O Si Si Si O O O O Si O O Si O O O O O Si O O Si O O Si Si O Si O Si O O O O Si O O Si O Si O O O Si Si O Si Si Si O Si O O O Si O O O O O O O O Si O O O O O Si O O O Hf Hf Hf Hf Hf Hf O Hf O Hf O O O O O Hf Hf O O O O Hf O O O Hf O O O O O Hf O O O O Hf Hf Hf Hf O O O O O O O O Hf O Hf O O O Hf O O O O Hf O O O O Hf O Hf O O Hf O Y Y Y O Y O O O Y Y O O O O O O O Ga Ga O", "tags": "11110110001110111110001100100110001001000111100100111100011001000011011112122121111121212221122221111212121121221211221111211221112211222222122211111111111111111111", "positions_angstrom": [[0.102, 8.148, 11.15], [10.611, 9.811, 11.332], [7.196, 9.621, 12.826], [2.082, 6.954, 9.328], [8.864, 7.868, 6.329], [0.873, 3.186, 9.36], [1.115, 5.656, 9.223], [5.533, 2.681, 6.666], [7.373, 4.471, 6.026], [2.384, 2.802, 8.882], [3.263, 9.775, 12.797], [9.38, 4.409, 10.175], [3.501, 6.726, 12.85], [10.433, 10.126, 8.557], [4.188, 9.945, 10.264], [9.015, 1.179, 9.854], [9.535, 7.628, 10.082], [3.067, 1.648, 9.746], [7.973, 7.662, 9.442], [9.747, 3.645, 5.377], [7.304, 3.575, 8.47], [9.928, 2.061, 5.758], [7.654, 8.089, 12.937], [10.264, 7.577, 12.648], [4.35, 5.27, 8.786], [6.373, 3.944, 7.177], [1.619, 7.668, 10.738], [0.784, 9.171, 7.545], [3.167, 4.187, 8.667], [2.176, 4.236, 13.462], [8.371, 5.718, 12.81], [6.188, 0.344, 5.648], [8.029, 0.079, 7.493], [1.421, 7.861, 8.23], [0.01, 4.524, 8.996], [2.064, 2.247, 7.418], [4.922, 0.519, 8.0], [5.597, 3.357, 11.001], [10.311, 8.581, 6.408], [8.949, 4.845, 6.159], [3.718, 6.763, 8.866], [9.23, 7.11, 14.966], [8.16, 0.105, 12.02], [7.794, 4.534, 9.72], [4.503, 0.844, 9.542], [1.906, 10.106, 6.862], [2.13, 1.106, 6.285], [9.49, 0.549, 11.283], [5.07, 1.144, 6.5], [5.334, 5.141, 7.518], [4.337, 9.216, 11.695], [4.112, 7.606, 11.602], [5.509, 1.908, 10.256], [7.446, 6.075, 9.593], [7.746, 10.481, 5.887], [3.649, 1.097, 5.702], [9.071, 6.394, 5.654], [5.111, 4.657, 10.102], [4.708, 6.618, 13.906], [9.815, 1.931, 7.386], [0.899, 1.515, 5.287], [5.689, 9.709, 12.363], [9.45, 4.824, 7.716], [9.256, 0.728, 8.325], [8.181, 7.773, 7.814], [7.981, 8.925, 5.447], [2.911, 5.266, 12.402], [7.23, 3.758, 11.071], [8.751, 1.072, 5.17], [8.854, 7.136, 13.382], [7.09, 8.724, 10.126], [0.573, 4.63, 13.486], [1.85, 0.699, 19.728], [7.105, 9.106, 23.031], [5.326, 7.772, 17.834], [8.855, 6.522, 21.932], [5.353, 1.27, 21.93], [3.74, 10.274, 19.393], [5.353, 6.519, 21.933], [5.506, 9.036, 19.401], [7.091, 5.011, 19.236], [8.806, 8.999, 19.498], [6.913, 0.221, 16.119], [10.49, 3.491, 17.619], [1.852, 10.401, 23.401], [7.201, 9.089, 17.392], [0.108, 5.113, 21.453], [1.905, 6.27, 19.728], [0.104, 9.109, 23.032], [1.853, 6.52, 21.937], [0.1, 10.362, 21.448], [3.715, 3.598, 17.499], [2.009, 7.817, 16.054], [3.602, 10.358, 21.446], [0.104, 3.856, 23.034], [7.105, 2.383, 21.642], [1.851, 2.707, 23.457], [5.364, 3.78, 19.495], [1.86, 7.374, 17.983], [2.551, 4.761, 15.015], [8.91, 6.242, 19.649], [8.855, 7.958, 23.459], [2.401, 2.7, 13.203], [5.353, 10.399, 23.402], [7.185, 10.102, 19.408], [0.105, 7.639, 21.642], [2.304, 7.486, 13.642], [7.112, 3.596, 17.568], [8.852, 10.399, 23.406], [3.184, 8.965, 14.904], [8.855, 1.271, 21.931], [3.604, 9.106, 23.03], [0.076, 4.823, 19.19], [1.854, 7.96, 23.46], [3.331, 8.569, 18.518], [4.785, 8.874, 16.167], [7.106, 10.356, 21.446], [3.603, 7.632, 21.644], [5.252, 6.306, 19.758], [8.792, 3.77, 19.478], [5.666, 4.553, 15.436], [5.312, 2.284, 18.092], [0.103, 2.39, 21.639], [8.887, 2.289, 18.008], [0.458, 8.682, 18.268], [7.105, 7.633, 21.643], [8.851, 5.148, 23.403], [3.654, 4.909, 19.315], [8.866, 1.066, 19.809], [0.257, 6.107, 17.473], [5.354, 2.707, 23.456], [3.6, 5.106, 21.45], [10.465, 10.245, 19.366], [5.317, 1.071, 19.851], [7.101, 5.107, 21.448], [3.603, 2.384, 21.642], [5.352, 5.148, 23.406], [3.602, 3.855, 23.033], [8.855, 2.707, 23.459], [1.851, 1.272, 21.928], [10.444, 0.92, 17.787], [5.354, 7.958, 23.457], [7.104, 3.854, 23.031], [1.854, 5.15, 23.413], [8.902, 7.552, 17.808], [9.252, 3.701, 12.606], [6.247, 5.112, 13.414], [6.928, 6.452, 17.792], [0.789, 6.379, 14.977], [7.241, 10.15, 14.34], [5.631, 1.776, 16.04], [10.229, 1.685, 12.171], [1.809, 2.192, 17.846], [1.678, 0.763, 13.051], [8.327, 1.69, 16.075], [7.752, 3.539, 14.094], [3.797, 6.163, 17.496], [3.729, 0.992, 17.842], [1.895, 3.748, 19.41], [7.026, 1.072, 18.092], [2.046, 0.014, 15.006], [4.035, 4.84, 16.114], [6.953, 3.136, 15.671], [5.126, 3.513, 12.488]]}, "run_times": ["melt and quench of 2 cells with the learned potential PET-MAD, 64 runs (164 atoms): 2,831 to 5,038 s each on 4 vCPUs (AMD EPYC, Intel Xeon).", "r²SCAN relaxation, 128 runs (164 atoms): 103 to 878 s each on 16 vCPUs (AMD EPYC, Intel Xeon).", "HSE06 single point, 4 runs (164 atoms): 434 to 702 s each on 16 vCPUs (AMD EPYC, Intel Xeon)."]}